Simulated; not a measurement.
{"formula": "YScO2Se", "space_group": "P2_1/m", "property": "point defect", "of": {"defect": "N on Se's site"}, "method": {"name": "HSE06 supercell at one k-point, with the atoms held where r²SCAN left them after a search in PBEsol, and corrected for its size", "program": "VASP 6.6.1, with our DFT code for the band gap and the permittivities, and pydefect 0.10.1 for the correction"}, "notes": ["Charges from +3 to −1 were calculated, in a supercell of 60 atoms whose images lie 10.1 Å apart. There, at one mean-value k-point, away from Γ, VASP relaxed 16 defect structures with PBEsol, and then, with r²SCAN, the best at each charge that the defect held. A relaxation stops, often at its first step in the second functional, once it is predicted to gain under 4 meV more in the first or 8 meV in the second, and that gain is counted. One that runs out of steps may have up to 50 meV left. The size correction (after Kumagai and Oba) uses a static permittivity of 11 to 21 by axis.", "Only the nearest neighbours are listed, so longer bonds may be left out.", "The remaining notes are on the crystal's structure and ground state.", "The gap in r²SCAN is typically 20 to 30% too narrow, by our tests."], "caution": "Some of these results are doubtful; see the notes after them.", "structure": {"cell": {"a": 6.378, "b": 3.935, "c": 7.322, "beta": 110.66}, "sites": [["Y", "2e", 0.1879, 0.25, 0.4343], ["Sc", "2e", 0.1562, 0.25, 0.9269], ["O", "2e", 0.9691, 0.25, 0.1038], ["O", "2e", 0.9861, 0.25, 0.6333], ["Se", "2e", 0.5328, 0.25, 0.2551]], "relaxed_in": "r²SCAN", "starting_structure": "a calculated one from the Alexandria database"}, "values": {"host_band_gap_eV": 3.25, "stable_charges": [2, 1, -1], "further_charges_may_be_stable": true, "transition_levels": [{"charges": "+2/+1", "above_valence_band_eV": 0.33, "below_conduction_band_eV": 2.91}, {"charges": "+1/-1", "above_valence_band_eV": 1.07, "below_conduction_band_eV": 2.18}]}, "ground_state": {"method": "r²SCAN", "program": "our DFT code", "energy_above_hull_meV_per_atom": 5, "magnetic_order": "none"}, "notes_on_the_results": {"notes": ["VASP then ran HSE06 on four of the defect's structures and on the perfect cell, with the atoms held. Those are the states that were stable in r²SCAN or might become so, and the hybrid hasn't tested any other charge. The valence-band top is the perfect cell's highest level, moved by r²SCAN's step from its k-point to the true top, and the gap of 3.2 eV is HSE06's by our DFT code.", "As the Fermi level rises through the gap, the defect's charge goes from +2 to +1, then −1. (+2/+1) lies 0.33 eV above the valence-band top and 2.91 eV below the conduction-band bottom. (+1/−1) lies 1.07 eV above the valence-band top and 2.18 eV below the conduction-band bottom. It takes more than one electron at once, but there the charge 0 lies 0.07 eV higher, so near that a negative U isn't shown.", "Counting from the valence-band top, the study from r²SCAN's energies, in the same gap, has (+2/+1) at 0.28 eV; (+1/−1) at 0.92 eV.", "At a charge of −1, it has 3 Y at 2.21 to 2.29 Å and 1 O at 2.85 Å, where Se had 1 Sc at 2.73 Å, 3 Y at 2.93 to 3.06 Å and 1 O at 3.22 Å (of which 1 Sc is now 3.43 Å away), and lies 1.0 Å off the site. At a charge of +1, it has 1 Se at 1.94 Å, 1 Sc at 2.25 Å and 2 Y at 2.43 to 3.01 Å, where Se had 1 Sc at 2.73 Å, 3 Y at 2.93 to 3.06 Å and 1 O at 3.22 Å (of which 1 Y is now 4.01 Å away and 1 O is now 3.73 Å away), and lies 1.0 Å off the site, and one Se atom has moved 1.3 Å towards the defect's site. At a charge of +2, with one unpaired electron and 73% of the atoms' spin on one N, it has 1 Se at 1.84 Å, 1 Sc at 2.36 Å and 2 Y at 2.60 to 3.11 Å, where Se had 1 Sc at 2.73 Å, 3 Y at 2.93 to 3.06 Å and 1 O at 3.22 Å (of which 1 Y is now 4.13 Å away and 1 O is now 3.80 Å away), and lies 1.1 Å off the site, and one Se atom has moved 1.3 Å towards the defect's site.", "HSE06 often makes so wide a gap too narrow, by a few tenths of an eV or, in the widest, by over 2 eV, so levels may lie further from one edge or both than is given, and one just inside the true gap may be missed."], "on_the_method": {"known_error": "Only two deep acceptors' levels were checked, which were 0.06 and 0.13 eV deeper than measured."}}, "run_times": {"this_property": ["Our DFT code, r²SCAN single point (10 atoms, 54 k-points): 9 s on 4 vCPUs (AMD EPYC).", "Our DFT code, HSE06 single point with band energies (10 atoms, 54 k-points, bands at 3 k-points): 46 s on 16 vCPUs (AMD EPYC).", "Our DFT code, r²SCAN single point with band energies (10 atoms, 120 k-points, bands at 4 k-points): 12 s on 4 vCPUs (AMD EPYC).", "Our DFT code, r²SCAN DFPT Γ-point phonons, permittivity and Born charges with their ground state (10 atoms, 54 k-points, further k-points of its own for the field's response): 26 s on 16 vCPUs (AMD EPYC).", "pydefect, finite-size charge corrections, 19 runs: 1 to 3 s each on 4 vCPUs (AMD EPYC), summing to 40 s.", "Its runs, timed or not, include those on the perfect crystal, and the semilocal search for the defect's structures."]}}